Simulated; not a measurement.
{"formula": "CsKPbO3", "space_group": "Cmcm", "property": "relaxed structure and formation energy", "method": {"name": "r²SCAN", "program": "dft", "known_error": "On oxides and halides in our tests, it missed measured formation enthalpies by 0.07 eV per atom and volumes by 1% on average. Its competing phases and elements may have used any of our builds. Put on one zero, their energies agreed within 0.13 meV per atom in nine of ten, but about one magnetic run in fifty ended in another state."}, "notes": ["A learned potential took the relaxation's first steps, and DFT finished it. No distortion of lower symmetry was looked for, except any that an order of spins or orbitals brings, so the crystal may be unstable against one.", "The values with spin–orbit coupling rest on a further run, with no atom moved. All the others leave it out. In our tests on four compounds of Pb, formation energies lay 0.12 eV per atom below measured enthalpies on average without the coupling, and 0.03 below with it.", "The hull is built from a list of measured and predicted phases of these elements, in the same method. Most of those were relaxed by a learned potential and then loosely by DFT, which in a few left the potential's cell as it was.", "Without spin–orbit coupling, which lowers free atoms of Tl, Pb, Bi and Po, the cohesive energy is too high.", "A label such as O1 counts that element's sites, in the structure's order.", "The formation energy is relative to bcc Cs, bcc K, fcc Pb and O₂ molecules.", "The gap in r²SCAN is typically 20 to 30% too narrow, by our tests."], "structure": {"cell": {"a": 6.565, "b": 12.663, "c": 6.135}, "sites": [["Cs", "4c", 0, 0.2559, 0.25], ["K", "4c", 0, 0.583, 0.25], ["Pb", "4c", 0, 0.9463, 0.25], ["O", "4c", 0, 0.785, 0.25], ["O", "8e", 0.2128, 0, 0]], "relaxed_in": "r²SCAN", "before_relaxation": {"source": "a calculated one, made by putting other elements into a structure from the Materials Project or the Crystallography Open Database and relaxing it with the learned potential PET-OMat", "space_group": "Cmcm", "cell": {"a": 6.712, "b": 12.912, "c": 6.203}, "sites": [["Cs", "4c", 0, 0.2493, 0.25], ["K", "4c", 0, 0.5825, 0.25], ["Pb", "4c", 0, 0.9456, 0.25], ["O", "4c", 0, 0.7852, 0.25], ["O", "8e", 0.2117, 0, 0]]}}, "values": {"formation_energy_eV_per_atom": -1.37, "energy_above_hull_meV_per_atom": 12, "cohesive_energy_eV_per_atom": 3.52, "band_gap_eV": 1.8, "gap_is_direct": false, "least_direct_gap_eV": 1.82, "density_g_per_cm3": 5.56, "volume_Å3_per_atom": 21.25, "magnetic_order": "none", "formation_energy_with_spin_orbit_eV_per_atom": -1.336, "band_gap_with_spin_orbit_eV": 1.82, "least_direct_gap_with_spin_orbit_eV": 1.82, "dimensions_of_bonding": 3, "is_polar": false, "nearest_neighbours_Å": {"Pb–O": 2.04, "K–O": 2.56, "Cs–O": 3.11}, "neighbours": {"Cs": "4 O (2 at 3.11 and 2 at 3.30 Å) [CsO₄, with angles of 91, 161 and 167°; 8 more O at 3.85 to 3.93 Å]", "K": "5 O (1 at 2.56 and 4 at 2.65 Å) [distorted KO₅ square pyramid]", "Pb": "5 O (1 at 2.04 and 4 at 2.18 Å) [PbO₅ square pyramid]", "O1": "1 Pb at 2.04 Å, 1 K at 2.56 Å and 4 Cs (2 at 3.11 and 2 at 3.30 Å)", "O2": "2 Pb at 2.18 Å (100° apart) and 2 K at 2.65 Å"}, "shortest_distances_of_other_pairs_Å": {"Pb–Pb": 3.36, "Cs–K": 3.68, "K–Pb": 3.71, "K–K": 3.72, "Cs–Pb": 3.92}, "lowest_mixture_of_other_formulas": [{"formula": "Cs2PbO3", "space_group": "Cmcm", "share_of_atoms": 0.5, "formation_energy_eV_per_atom": -1.354, "structure_is_from": "the Materials Project"}, {"formula": "K2PbO3", "space_group": "P6_3/mcm", "share_of_atoms": 0.5, "formation_energy_eV_per_atom": -1.402, "structure_is_from": "the Materials Project"}], "energy_above_that_mixture_meV_per_atom": 8}, "notes_on_the_results": {"notes": ["Through its 5 O, Pb shares edges with 2 Pb. That count leaves out Cs and K.", "The crystal lies 12 meV per atom above another structure of this formula, one built by analogy with a form of CsKSnO₃, in space group C2/c. That structure has a formation energy of −1.382 eV per atom and 20.8 Å³ per atom, and is listed with 12 atoms in its primitive cell. On its own mesh of k-points, that structure's gap is 1.8 eV in r²SCAN.", "The relaxed crystal is itself among the listed phases, one from Alexandria.", "No moments survive from a start with parallel spins.", "The band gap is indirect, from the zone-boundary point k = (0, 1, 0) to Γ. The least direct gap lies at Γ. Here k is in the reciprocal axes of the conventional cell."]}, "run_times": {"relaxation_and_ground_state": ["The learned potential PET-MAD, first guess at the structure, which DFT may not use (12 atoms): 22 s on 4 vCPUs (Intel Xeon).", "r²SCAN single point, 3 runs (12 atoms): from 7 s (36 k-points) to 15 s (144 k-points) on 4 vCPUs (Intel Xeon), summing to 35 s.", "r²SCAN relaxation (12 atoms, 36 k-points, 4 steps): 10 s on 4 vCPUs (Intel Xeon).", "r²SCAN single point with band energies, 2 runs (12 atoms, 36 k-points): 4 s (bands at 8 k-points) and 9 s (bands at 63 k-points) on 4 vCPUs (AMD EPYC).", "r²SCAN+SOC single point with band energies (12 atoms, 36 k-points, bands at 13 k-points): 6 s on 16 vCPUs (AMD EPYC).", "Together these used 6.9 vCPU-minutes."]}}